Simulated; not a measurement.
{"formula": "NiPd2S2", "space_group": "Ibam", "property": "relaxed structure and formation energy", "method": {"name": "r²SCAN", "program": "dft", "known_error": "On compounds other than oxides and halides in our tests, it missed measured formation enthalpies by 0.06 eV per atom and volumes by 1.6% on average. Its competing phases and elements may have used any of our builds. Put on one zero, their energies agreed within 0.13 meV per atom in nine of ten, but about one magnetic run in fifty ended in another state."}, "notes": ["A learned potential took the relaxation's first steps, and DFT finished it. No distortion of lower symmetry was looked for, except any that an order of spins or orbitals brings, so the crystal may be unstable against one.", "The hull is built from a list of measured and predicted phases of these elements, in the same method. Most of those were relaxed by a learned potential and then loosely by DFT, which in a few left the potential's cell as it was.", "In our tests the cohesive energies of 22 transition metals missed by 0.4 eV per atom on average, and a compound carries its elements' errors in proportion.", "The states at the Fermi level are averaged over about 0.1 eV.", "Our list of phases has no other structure of this formula, so none was compared."], "values": {"formation_energy_eV_per_atom": -0.293, "energy_above_hull_meV_per_atom": 112, "cohesive_energy_eV_per_atom": 4.05, "band_gap_eV": 0.0, "states_at_fermi_level_per_eV_per_atom": 0.63, "unenhanced_sommerfeld_coefficient_mJ_per_K2_per_mol_of_atoms": 1.49, "density_g_per_cm3": 7.68, "volume_Å3_per_atom": 14.51, "magnetic_order": "none", "dimensions_of_bonding": 3, "is_polar": false, "nearest_neighbours_Å": {"Ni–S": 2.25, "Pd–S": 2.36}, "neighbours": {"Ni": "4 S at 2.25 Å, 2 Ni at 2.43 Å and 4 Pd at 2.82 Å [NiS₄ tetrahedron, angles 102 to 115°]", "Pd": "5 S at 2.36 to 2.82 Å, 3 Pd (2 at 2.80 and 1 at 2.84 Å) and 2 Ni at 2.82 Å", "S": "2 Ni at 2.25 Å and 5 Pd at 2.36 to 2.82 Å"}, "lowest_mixture_of_other_formulas": [{"formula": "Pd16S7", "space_group": "I-43m", "share_of_atoms": 0.379, "formation_energy_eV_per_atom": -0.315, "structure_is_from": "the Materials Project"}, {"formula": "NiPd3S4", "space_group": "P4_2/m", "share_of_atoms": 0.363, "formation_energy_eV_per_atom": -0.482, "structure_is_from": "our own calculations"}, {"formula": "Ni3S2", "space_group": "R32", "share_of_atoms": 0.258, "formation_energy_eV_per_atom": -0.432, "structure_is_from": "the Materials Project"}], "energy_above_that_mixture_meV_per_atom": 112}, "structure": {"cell": {"a": 5.839, "b": 10.231, "c": 4.858}, "sites": [["Ni", "4a", 0, 0, 0.25], ["Pd", "8j", 0.1192, 0.379, 0], ["S", "8j", 0.2164, 0.1387, 0]], "relaxed_in": "r²SCAN", "before_relaxation": {"source": "a calculated one from the Alexandria database", "space_group": "Ibam", "cell": {"a": 5.892, "b": 10.299, "c": 4.884}, "sites": [["Ni", "4a", 0, 0, 0.25], ["Pd", "8j", 0.1217, 0.3794, 0], ["S", "8j", 0.2177, 0.1394, 0]]}}, "notes_on_the_results": {"notes": ["Through its 4 S, Ni shares edges with 2 Ni and 4 Pd, and corners with 12 Pd. Through its 5 S, Pd shares edges with 2 Ni and 7 Pd, and corners with 6 Ni and 6 Pd (Pd–S–Pd 107 to 173°).", "The formation energy is relative to ferromagnetic fcc Ni, fcc Pd (ferromagnetic in r²SCAN, unlike the real metal; the moments lower that metal by about 10 meV per Pd atom) and orthorhombic S₈.", "The relaxed crystal is itself among the listed phases, one built by analogy with a form of NiPd₂Te₂.", "No lower state came from starting with parallel or opposed spins. The first, coarse run had moments, which died in the relaxation."]}, "run_times": {"relaxation_and_ground_state": ["The learned potential PET-OMat, first guess at the structure, which DFT may not use (10 atoms): 7 s on 4 vCPUs (AMD EPYC).", "r²SCAN single point, 8 runs (10 atoms): from 8 s (240 k-points, light settings) to 24 s (240 k-points, spin-polarised, light settings) on 4 vCPUs (AMD EPYC), summing to 2.2 min.", "r²SCAN single point, 4 runs (20 atoms, spin-polarised, light settings): from 15 s (120 k-points) to 32 s (128 k-points) on 16 vCPUs (AMD EPYC), summing to 79 s.", "r²SCAN relaxation, 2 runs (10 atoms, 256 k-points, spin-polarised, 7 steps): 15 to 19 s each on 16 vCPUs (AMD EPYC).", "r²SCAN single point with band energies (10 atoms, 320 k-points, bands at 270 k-points): 10 s on 16 vCPUs (AMD EPYC).", "Together these used 42 vCPU-minutes."]}}